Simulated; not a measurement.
{"material": "Pd5Cu5B2", "space_group": "F-43m (216)", "method": "Plane-wave PAW DFT in our DFT code, on a perfect, fully ordered crystal, which may really be disordered, or stable only at another pressure or temperature. The main method, r²SCAN, relaxed it at 0 K within its space group, and searched its primitive cell for a lower electronic or magnetic state. Its Fermi surface is in r²SCAN, PBEsol, LAK (the meta-GGA of Lebeda, Aschebrock and Kümmel), HSE06 and r²SCAN with spin–orbit coupling, all from that structure and any moments, with no further search. Spin–orbit coupling is left out unless it's named. The interpolated bands were cut into sheets at a row of energies, for a thermal mean at 295 K, and Chambers's formula was summed over the electrons' semiclassical orbits on them, without magnetic breakdown. Except in any section on phonons, the scattering isn't calculated. Every state is assumed to have either the same mean free path λ or the same relaxation time, whose size then cancels from the weak-field Hall coefficient. In r²SCAN, PBEsol, LAK, HSE06 and r²SCAN with spin–orbit coupling the sheets are the program's coarser ones, since the run with the usual ones failed. The Hall tensors for assumed scattering in r²SCAN, PBEsol, LAK, HSE06 and r²SCAN with spin–orbit coupling, at 295 K, and any bands' parts of them, come instead from further runs, in which our own code summed the weak-field limit of Chambers's formula over the sheets' triangles, with no orbits. Those sheets were cut at the usual accuracy.", "definitions": "The Hall tensor R is that of E = (R B) × J, and is negative for electrons. Its mean is a third of its trace. The Hall density is 1/|eR|, from that mean, and counts the carriers only for a single round pocket. ρλ is the resistivity times an equal path, and its mean is that of the mean conductivity. The Hall mobility is the size of the mean R over the mean resistivity, so in an anisotropic metal it mixes directions. It's left out where the anisotropy is extreme, or puts it above the mobility for every choice of axes. The ballistic conductance is per area of the named plane. x lies along a, y in the plane of a and b, and z at right angles to both.", "tests": "Our tests, as shares of a Hall tensor's largest component (or of 0.5e-10 m³/C, if that is more), for assumed scattering: in the main method, finer meshes and sheets moved about 4,000 metals' tensors at 0 K by a median 0.3%, about one in 100 by over 10%, and the worst by 56%. Our own sum over the triangles stands in for the orbits where the usual sheets failed, where ρλ differs over tenfold between directions, or where the tensors at 0 and 295 K lie very far apart. In PBEsol, VASP with BoltzTraP2 repeated 131 cells of up to 8 atoms within a median 2.5% for equal paths and 5% for equal times, though a tenth were over about 20% off, and the worst 73%. The finer settings moved the mean transverse magnetoresistance at 100 T nm by a median 0.3% of itself and up to 20%, where it's over 0.001%. HSE06's k-mesh is twice as coarse as the others', and neither it nor the phonons' meshes were tested.", "lab_check": "Our Hall coefficients missed their lab check, which was fixed beforehand for equal paths. In 15 nonmagnetic compounds at room temperature, two of them silicides and none an aluminide, the main method's differed from the measured ones by a median 59%, with one sign wrong, and 5 of 14 elements' signs were wrong too. For equal times the compounds' differed by 57%, with no sign wrong. With the phonons' own scattering they differed by 39%, with no sign wrong, in the 14 that gave a value. Most of the measurements are of films or were read off figures, and three doubtful ones were left out. Other studies of three of our worst misses, which we looked for only afterwards, differ from those used by up to tenfold and lie nearer to ours, so these figures may overstate our errors up to twofold.", "doubts": ["Some of these results are doubtful; see the notes after them."], "with_the_phonons'_scattering": "Its phonons weren't calculated, so its stability is unchecked too.", "Hall_coefficient_at_295_K_for_assumed_scattering_1e-10_m3_C": {"r²SCAN": {"equal_mean_free_paths": -2.06, "equal_relaxation_times": -3.97}, "PBEsol": {"equal_mean_free_paths": -1.77, "equal_relaxation_times": -3.67}, "LAK": {"equal_mean_free_paths": -3.32, "equal_relaxation_times": -4.4}, "HSE06": {"equal_mean_free_paths": -5.94, "equal_relaxation_times": -6.42}, "r²SCAN with spin–orbit coupling": {"equal_mean_free_paths": -2.0, "equal_relaxation_times": -3.64}}, "its_mean_for_equal_paths": {"sign": "All 5 methods with a value have it negative, though they share that assumption.", "range_across_methods_1e-10_m3_C": 4.17, "as_percent_of_their_mean_size": 140.0}, "from_that_mean": {"r²SCAN": {"sign": "as of electrons", "Hall_density_1e22_per_cm3": 3.03, "Hall_density_per_atom": 0.367, "Hall_mobility_for_each_nm_of_path_cm2_V_s": 0.915}, "PBEsol": {"sign": "as of electrons", "Hall_density_1e22_per_cm3": 3.53, "Hall_density_per_atom": 0.428, "Hall_mobility_for_each_nm_of_path_cm2_V_s": 0.793}, "LAK": {"sign": "as of electrons", "Hall_density_1e22_per_cm3": 1.88, "Hall_density_per_atom": 0.228, "Hall_mobility_for_each_nm_of_path_cm2_V_s": 1.44}, "HSE06": {"sign": "as of electrons", "Hall_density_1e22_per_cm3": 1.05, "Hall_density_per_atom": 0.127, "Hall_mobility_for_each_nm_of_path_cm2_V_s": 2.43}, "r²SCAN with spin–orbit coupling": {"sign": "as of electrons", "Hall_density_1e22_per_cm3": 3.12, "Hall_density_per_atom": 0.378, "Hall_mobility_for_each_nm_of_path_cm2_V_s": 0.885}}, "by_band_in_r²SCAN_for_equal_paths": {"about": "The bands near the Fermi level, upwards in energy, but for those with next to no part. Two that a screw axis sticks together on a face of the zone count as one.", "bands": [{"percent_of_the_conductivity": 0.2, "part_of_the_mean_Hall_coefficient_1e-10_m3_C": 0.125}, {"percent_of_the_conductivity": 4.8, "part_of_the_mean_Hall_coefficient_1e-10_m3_C": 2.45}, {"percent_of_the_conductivity": 46.3, "part_of_the_mean_Hall_coefficient_1e-10_m3_C": 1.92}, {"percent_of_the_conductivity": 29.6, "part_of_the_mean_Hall_coefficient_1e-10_m3_C": -3.1}, {"percent_of_the_conductivity": 15.4, "part_of_the_mean_Hall_coefficient_1e-10_m3_C": -1.73}, {"percent_of_the_conductivity": 3.2, "part_of_the_mean_Hall_coefficient_1e-10_m3_C": -1.38}, {"percent_of_the_conductivity": 0.6, "part_of_the_mean_Hall_coefficient_1e-10_m3_C": -0.35}]}, "magnetoresistance": {"about": "The rise of the resistivity in a field, in % and to no finer than 0.001, for equal paths. It depends only on the field times the path. A mean is over fields and currents along x, y and z. These values have no lab check.", "transverse_mean": {"r²SCAN": {"100 T nm": 5.1, "1000 T nm": 81.0}, "PBEsol": {"100 T nm": 5.1, "1000 T nm": 82.0}, "LAK": {"100 T nm": 4.9, "1000 T nm": 78.0}, "HSE06": {"100 T nm": 4.4, "1000 T nm": 73.0}, "r²SCAN with spin–orbit coupling": {"100 T nm": 5.0, "1000 T nm": 81.0}}, "longitudinal_mean": {"r²SCAN": {"100 T nm": 1.1, "1000 T nm": 13.0}, "PBEsol": {"100 T nm": 1.1, "1000 T nm": 15.0}, "LAK": {"100 T nm": 1.1, "1000 T nm": 12.0}, "HSE06": {"100 T nm": 0.98, "1000 T nm": 11.0}, "r²SCAN with spin–orbit coupling": {"100 T nm": 1.1, "1000 T nm": 13.0}}}, "Fermi_surface": {"r²SCAN": {"rho_lambda_1e-16_ohm_m2": 22.5, "mean_speed_1e5_m_s": 4.39, "ballistic_conductance_1e15_S_m2": {"(001)": 0.314, "(110)": 0.335, "(111)": 0.338}}, "PBEsol": {"rho_lambda_1e-16_ohm_m2": 22.3, "mean_speed_1e5_m_s": 4.06, "ballistic_conductance_1e15_S_m2": {"(001)": 0.32, "(110)": 0.339, "(111)": 0.341}}, "LAK": {"rho_lambda_1e-16_ohm_m2": 23.0, "mean_speed_1e5_m_s": 4.49, "ballistic_conductance_1e15_S_m2": {"(001)": 0.306, "(110)": 0.328, "(111)": 0.332}}, "HSE06": {"rho_lambda_1e-16_ohm_m2": 24.5, "mean_speed_1e5_m_s": 5.58, "ballistic_conductance_1e15_S_m2": {"(001)": 0.29, "(110)": 0.308, "(111)": 0.311}}, "r²SCAN with spin–orbit coupling": {"rho_lambda_1e-16_ohm_m2": 22.6, "mean_speed_1e5_m_s": 4.35, "ballistic_conductance_1e15_S_m2": {"(001)": 0.315, "(110)": 0.334, "(111)": 0.336}}}, "at_0_K": {"Hall_coefficient_1e-10_m3_C": {"r²SCAN": {"equal_mean_free_paths": -0.23, "equal_relaxation_times": -4.87}}, "largest_change_of_a_component_with_finer_meshes_and_sheets_in_r²SCAN": {"equal_mean_free_paths": {"1e-10_m3_C": 0.034, "percent_of_the_largest_component": 15.0}, "equal_relaxation_times": {"1e-10_m3_C": 0.01, "percent_of_the_largest_component": 0.2}}}, "copper_calculated_likewise": {"Hall_coefficient_at_295_K_1e-10_m3_C": {"with_the_phonons'_scattering": {"r²SCAN": -0.399, "PBEsol": -0.389, "RPBE": -0.477}, "equal_mean_free_paths": {"r²SCAN": -0.357, "PBEsol": -0.358, "LAK": -0.35, "HSE06": -0.375}, "equal_relaxation_times": {"r²SCAN": -0.452, "PBEsol": -0.453, "LAK": -0.444, "HSE06": -0.472}}, "transverse_magnetoresistance_at_100_T_nm_percent": {"r²SCAN": 0.027, "PBEsol": 0.027, "LAK": 0.027, "HSE06": 0.028}}, "structure_in_r²SCAN": {"conventional_cell": {"lengths_A": [10.5157, 10.5157, 10.5157], "angles_deg": [90.0, 90.0, 90.0]}, "primitive_vectors_A": [[0.0, 5.2578, 5.2578], [5.2578, 0.0, 5.2578], [5.2578, 5.2578, 0.0]], "fractional_sites": [["Pd", 0.1549, 0.1549, 0.1549], ["Pd", 0.1549, 0.1549, 0.5352], ["Pd", 0.1549, 0.5352, 0.1549], ["Pd", 0.5352, 0.1549, 0.1549], ["Pd", 0.6943, 0.3057, 0.3057], ["Pd", 0.3057, 0.6943, 0.6943], ["Pd", 0.3057, 0.6943, 0.3057], ["Pd", 0.6943, 0.3057, 0.6943], ["Pd", 0.3057, 0.3057, 0.6943], ["Pd", 0.6943, 0.6943, 0.3057], ["Cu", 0.9167, 0.9167, 0.9167], ["Cu", 0.9167, 0.9167, 0.2499], ["Cu", 0.9167, 0.2499, 0.9167], ["Cu", 0.2499, 0.9167, 0.9167], ["Cu", 0.9235, 0.5765, 0.5765], ["Cu", 0.5765, 0.9235, 0.9235], ["Cu", 0.5765, 0.9235, 0.5765], ["Cu", 0.9235, 0.5765, 0.9235], ["Cu", 0.5765, 0.5765, 0.9235], ["Cu", 0.9235, 0.9235, 0.5765], ["B", 0.3619, 0.3619, 0.3619], ["B", 0.3619, 0.3619, 0.9144], ["B", 0.3619, 0.9144, 0.3619], ["B", 0.9144, 0.3619, 0.3619]]}, "notes_on_the_results": {"doubts": ["In HSE06 the program warned of a possible lower state, with a gap or unpaired spins, though true metals can get that warning too. None was searched for.", "At 0 K, finer settings move r²SCAN's Hall tensor for equal paths by over 5% of its largest component.", "In r²SCAN its bands' parts of the mean Hall coefficient for equal paths nearly cancel, so unequal scattering could change even its sign."]}, "run_times": ["r²SCAN relaxation of the crystal, with a search for lower electronic states, in our DFT code (24 atoms): 212 s on 32 vCPUs (Intel Xeon).", "r²SCAN Fermi sheets at 295 K, with their orbits in a magnetic field, in our DFT code, in which at least one calculation stopped for want of memory: 89 s on 16 vCPUs (AMD EPYC).", "r²SCAN Fermi sheets at 295 K, with their orbits in a magnetic field, in our DFT code (24 atoms): 246 s on 16 vCPUs (AMD EPYC 9755).", "r²SCAN Fermi sheets at 0 K, with their orbits in a magnetic field, in our DFT code, 2 runs (24 atoms): 42 to 116 s each on 16 vCPUs (AMD EPYC, AMD EPYC 9755).", "PBEsol Fermi sheets at 295 K, with their orbits in a magnetic field, in our DFT code, in which at least one calculation stopped for want of memory: 89 s on 16 vCPUs (AMD EPYC).", "PBEsol Fermi sheets at 295 K, with their orbits in a magnetic field, in our DFT code (24 atoms): 60 s on 16 vCPUs (AMD EPYC).", "LAK Fermi sheets at 295 K, with their orbits in a magnetic field, in our DFT code, in which at least one calculation stopped for want of memory: 121 s on 16 vCPUs (AMD EPYC).", "LAK Fermi sheets at 295 K, with their orbits in a magnetic field, in our DFT code (24 atoms): 86 s on 16 vCPUs (Intel Xeon).", "HSE06 Fermi sheets at 295 K, with their orbits in a magnetic field, in our DFT code, in which at least one calculation stopped for want of memory: 965 s on 16 vCPUs (Intel Xeon).", "HSE06 Fermi sheets at 295 K, with their orbits in a magnetic field, in our DFT code (24 atoms): 95 s on 16 vCPUs (AMD EPYC).", "r²SCAN with spin–orbit coupling Fermi sheets at 295 K, with their orbits in a magnetic field, in our DFT code, in which at least one calculation stopped for want of memory, 2 runs: 464 to 1,293 s each on 16 vCPUs (Intel Xeon).", "r²SCAN with spin–orbit coupling Fermi sheets at 295 K, with their orbits in a magnetic field, in our DFT code (24 atoms): 296 s on 32 vCPUs (Intel Xeon).", "r²SCAN Fermi sheets at 295 K, for the sum over their triangles, in our DFT code, in which at least one calculation stopped for want of memory: 100 s on 16 vCPUs (AMD EPYC).", "r²SCAN Fermi sheets at 295 K, for the sum over their triangles, in our DFT code (24 atoms): 418 s on 32 vCPUs (Intel Xeon).", "PBEsol Fermi sheets at 295 K, for the sum over their triangles, in our DFT code, in which at least one calculation stopped for want of memory: 84 s on 16 vCPUs (AMD EPYC).", "PBEsol Fermi sheets at 295 K, for the sum over their triangles, in our DFT code (24 atoms): 391 s on 32 vCPUs (AMD EPYC).", "LAK Fermi sheets at 295 K, for the sum over their triangles, in our DFT code, in which at least one calculation stopped for want of memory: 81 s on 16 vCPUs (AMD EPYC).", "LAK Fermi sheets at 295 K, for the sum over their triangles, in our DFT code (24 atoms): 495 s on 32 vCPUs (Intel Xeon).", "HSE06 Fermi sheets at 295 K, for the sum over their triangles, in our DFT code (24 atoms): 1,202 s on 16 vCPUs (AMD EPYC).", "r²SCAN with spin–orbit coupling Fermi sheets at 295 K, for the sum over their triangles, in our DFT code, in which at least one calculation stopped for want of memory: 554 s on 16 vCPUs (Intel Xeon).", "r²SCAN with spin–orbit coupling Fermi sheets at 295 K, for the sum over their triangles, in our DFT code, in which at least one calculation stopped for want of memory: 584 s on 32 vCPUs (Intel Xeon).", "r²SCAN with spin–orbit coupling Fermi sheets at 295 K, for the sum over their triangles, in our DFT code (24 atoms): 2,371 s on 32 vCPUs (AMD EPYC)."]}